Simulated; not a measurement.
{"formula": "Cs2PbBr3Cl", "space_group": "Immm", "property": "refractive index and optical absorption", "method": {"name": "r²SCAN with spin–orbit coupling, by independent particles, with the shift that would give HSE06's gap without the coupling, and without excitons, local fields or phonons", "program": "dft", "known_error": "In our tests it missed 15 measured gaps of compounds of Tl, Pb or Bi by 0.4 eV on average, mostly too low, and eight refractive indices were 4% too high."}, "notes": ["Each transition is smeared by 0.1 eV, which limits how well an onset is placed.", "If this is a halide perovskite, its gap with the coupling is far too narrow: in our tests by 0.5 eV with germanium, and in static cubic cells by 1.1 to 2.1 with tin and 1.5 with lead.", "The remaining notes are on the crystal's structure and ground state.", "Without spin–orbit coupling, the gap in r²SCAN+rVV10 of a halide of Tl or Pb is typically about 10% too narrow.", "With spin–orbit coupling a gap in r²SCAN+rVV10 is usually too narrow, so it needn't be nearer the real one than the gap without."], "caution": "Some of these results are doubtful; see the notes after them.", "values": {"refractive_index_at_long_wavelengths": 1.91, "electronic_permittivity": 3.64, "refractive_index_at_589_nm": 2.18, "refractive_index_at_589_nm_by_polarisation": {"along a": 2.11, "along b": 2.43, "along c": 1.97}, "birefringence_at_long_wavelengths": 0.116, "birefringence_at_589_nm": 0.462, "abbe_number": null, "onset_of_direct_absorption_at_1_per_μm_eV": 2.06, "onset_above_band_gap_eV": 0.0, "onset_of_direct_absorption_at_10_per_μm_eV": 3.44, "direct_absorption_at_589_nm_per_μm": 3.5, "efficiency_of_an_ideal_solar_cell_0.5_μm_thick_by_direct_absorption_percent": 21.2}, "structure": {"cell": {"a": 5.609, "b": 5.822, "c": 18.017}, "sites": [["Cs", "4i", 0, 0, 0.362], ["Pb", "2a", 0, 0, 0], ["Br", "2d", 0.5, 0, 0.5], ["Br", "4i", 0, 0, 0.1663], ["Cl", "2b", 0, 0.5, 0.5]], "relaxed_in": "r²SCAN+rVV10", "starting_structure": "a calculated one from the Alexandria database"}, "ground_state": {"method": "r²SCAN+rVV10", "program": "dft", "energy_above_hull_meV_per_atom": 27, "magnetic_order": "none"}, "notes_on_the_results": {"notes": ["Every transition is moved up by 0.31 eV, which without the coupling would make the least direct gap 2.90 eV, as in HSE06. The coupling narrows r²SCAN's least direct gap by 0.84 eV, to 1.75 eV, which the shift makes 2.06 eV. It narrows r²SCAN's band gap by 0.84 eV, and the same change turns the 2.90 eV in HSE06 into 2.06 eV.", "The absorption at 589 nm is rough: near that height above the edge, a sum on this k-mesh without the coupling is up to 20% off the converged absorption. The absorption that is given below without the coupling is the converged one.", "Some polarisation reaches 1 per μm at 2.06 eV, and at 2.72 eV all of them do, a spread of 0.66 eV. By axis, it is first reached at 2.06 eV along a, 2.06 eV along b and 2.72 eV along c.", "Up to 9 eV, the mean ε₂, smoothed by 0.1 eV, has 5 peaks, of which the lowest in energy and the most prominent are 0.82 at 2.4 eV, 1.9 at 3.6 eV, 3.1 at 5.3 eV and 2.4 at 6.4 eV.", "Light of 589 nm lies above the direct gap, so the index there is the real part of a complex one, which we haven't tested and which can change fast with the wavelength. The mean index doesn't rise from 656 nm to 486, where it is 2.07 and 1.96, so it has no Abbe number.", "Sunlight (AM1.5G) offers 13.3 mA/cm² above the band gap of 2.06 eV, of which a film 500 nm thick on a mirror, with no reflection at its front, absorbs 13.1. With only the radiative loss of a perfect absorber with that gap, a film's efficiency would be 21.2%.", "Without the coupling, by the same functional and shift, absorption would reach 1 per μm at 2.90 eV, which is at its band gap of 2.90 eV; the spread between polarisations would be 1.09 eV; the index at 589 nm would be 1.95; the Abbe number would be 9.9; a film's efficiency would be 5.8%."]}, "run_times": {"this_property": ["r²SCAN single point, 2 runs (7 atoms): 12 s (32 k-points) and 30 s (147 k-points) on 4 vCPUs (Intel Xeon).", "r²SCAN single point with band energies, 2 runs (7 atoms, 32 k-points): 22 s (bands at 16 k-points) and 23 s (bands at 62 k-points) on 4 vCPUs (Intel Xeon).", "HSE06 single point with band energies (7 atoms, 32 k-points, bands at 1 k-point): 13 s on 16 vCPUs (Intel Xeon).", "r²SCAN+SOC single point with band energies (7 atoms, 32 k-points, with a search for the band edges over many further k-points): 9 s on 16 vCPUs (Intel Xeon).", "r²SCAN+SOC single point with independent-particle optics (7 atoms, 64 k-points, 4,096-point k-mesh for the optics, 160 bands): 12 min on 16 vCPUs (Intel Xeon).", "r²SCAN single point with independent-particle optics (7 atoms, 64 k-points, 4,096-point k-mesh for the optics, 80 bands): 66 s on 16 vCPUs (Intel Xeon).", "r²SCAN single point with independent-particle optics (7 atoms, 64 k-points, 80 bands, k·p interpolation between the k-points): 77 s on 4 vCPUs (Intel Xeon).", "Together these used 3.8 vCPU-hours."]}}